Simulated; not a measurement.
{"formula": "YHf2Ir3", "space_group": "P4/mmm", "property": "Mössbauer parameters", "of": {"nucleus": "193Ir"}, "method": {"name": "r²SCAN", "program": "dft", "known_error": "These runs use's own PAW data, which differ from the ground state's."}, "notes": ["Spin–orbit coupling is left out, which can move the gradients at and beside Hf and Ir. In our tests it moved some heavy elements' by next to nothing, and Bi's in Bi₂Se₃ by over half."], "structure": {"cell": {"a": 3.204, "c": 10.724}, "sites": [["Y", "1a", 0, 0, 0], ["Hf", "2g", 0, 0, 0.3396], ["Ir", "1d", 0.5, 0.5, 0.5], ["Ir", "2h", 0.5, 0.5, 0.1965]], "relaxed_in": "r²SCAN", "starting_structure": "a calculated one from the Alexandria database"}, "values": {"sites": {"Ir1": {"isomer_shift_mm_per_s": 1.07, "quadrupole_splitting_mm_per_s": -1.93, "Vzz_1e21_V_per_m2": -12.5, "asymmetry": 0, "Vzz_axis": "along c"}, "Ir2": {"isomer_shift_mm_per_s": 1.16, "quadrupole_splitting_mm_per_s": -1.73, "Vzz_1e21_V_per_m2": -11.2, "asymmetry": 0, "Vzz_axis": "along c"}}, "mean_isomer_shift_mm_per_s": 1.13}, "ground_state": {"method": "r²SCAN", "program": "dft", "energy_above_hull_meV_per_atom": 16, "magnetic_order": "none"}, "notes_on_the_results": {"notes": ["The parameters are for atoms at rest. Velocities are for the γ ray of 73 keV. The splitting has the sign of eQVzz, for the ground level's tabulated quadrupole moment Q of +751 mb (Stone, IAEA, INDC(NDS)-0833, 2021). A site's number counts its element's sites in the structure's order.", "By Löwdin's projections in the DFT code, Ir1's d orbitals hold 8.00 electrons, and dxy + dx²−y² − (dxz + dyz)/2 − dz² is 0.00, with z along the axis of Vzz; Ir2's d orbitals hold 8.03 electrons, and dxy + dx²−y² − (dxz + dyz)/2 − dz² is −0.15, with z along the axis of Vzz. These counts move charge from anions to cations, so they compare only between sites with like neighbours, and to about 0.03 electron. A positive imbalance makes Vzz more positive, but uneven p orbitals, which aren't counted, often outweigh it.", "The isomer shift is against Ir metal, from the density at the nucleus by a straight line that is fitted to the measured shifts of 7 sites. So few sites make the known error itself unsure, and five of them are complex ions, which we calculated in salts of our own choice."]}, "run_times": {"this_property": ["r²SCAN single point with electric field gradients (6 atoms, 3,610 k-points): 2.2 min on 4 vCPUs (Intel Xeon).", "r²SCAN single point with electric field gradients on a coarser k-mesh as a check (6 atoms, 1,568 k-points): 77 s on 4 vCPUs (Intel Xeon).", "r²SCAN single point (6 atoms, 768 k-points): 17 s on 4 vCPUs (AMD EPYC).", "Together these used 15 vCPU-minutes."]}}